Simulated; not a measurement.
{"formula": "Ti3RuRh2", "space_group": "P4/mmm", "property": "relaxed structure and formation energy", "method": {"name": "r²SCAN", "program": "dft", "known_error": "On alloys and other crystals with few anions or none in our tests, it missed measured formation enthalpies by 0.05 eV per atom and volumes by 1.5% on average. Its competing phases and elements may have used any of our builds. Put on one zero, their energies agreed within 0.13 meV per atom in nine of ten, but about one magnetic run in fifty ended in another state."}, "notes": ["A learned potential took the relaxation's first steps, and DFT finished it. No distortion of lower symmetry was looked for, except any that an order of spins or orbitals brings, so the crystal may be unstable against one.", "The hull is built from a list of measured and predicted phases of these elements, in the same method. Most of those were relaxed by a learned potential and then loosely by DFT, which in a few left the potential's cell as it was.", "In our tests the cohesive energies of 22 transition metals missed by 0.4 eV per atom on average, and a compound carries its elements' errors in proportion.", "The states at the Fermi level are averaged over about 0.1 eV.", "A label such as Ti1 counts that element's sites, in the structure's order.", "The formation energy is relative to ω-Ti (lower in r²SCAN than its usual form), hcp Ru and fcc Rh.", "Our list of phases has no other structure of this formula, so none was compared."], "values": {"formation_energy_eV_per_atom": -0.797, "energy_above_hull_meV_per_atom": 26, "cohesive_energy_eV_per_atom": 6.0, "band_gap_eV": 0.0, "states_at_fermi_level_per_eV_per_atom": 0.92, "unenhanced_sommerfeld_coefficient_mJ_per_K2_per_mol_of_atoms": 2.17, "density_g_per_cm3": 8.53, "volume_Å3_per_atom": 14.62, "magnetic_order": "none", "dimensions_of_bonding": 3, "is_polar": false, "nearest_neighbours_Å": {"Ti–Rh": 2.66, "Ti–Ru": 2.66}, "neighbours": {"Ti1": "8 Rh at 2.66 Å and 6 Ti (2 at 3.05 and 4 at 3.11 Å)", "Ti2": "4 Ru at 2.66 Å, 4 Rh at 2.69 Å and 6 Ti (1 at 2.99, 1 at 3.05 and 4 at 3.11 Å)", "Ru": "8 Ti at 2.66 Å, 2 Rh at 3.04 Å and 4 Ru at 3.11 Å", "Rh": "8 Ti (4 at 2.66 and 4 at 2.69 Å), 5 Rh (1 at 3.00 and 4 at 3.11 Å) and 1 Ru at 3.04 Å"}, "lowest_mixture_of_other_formulas": [{"formula": "TiRh", "space_group": "Cmcm", "share_of_atoms": 0.667, "formation_energy_eV_per_atom": -0.814, "structure_is_by_analogy": true}, {"formula": "TiRu", "space_group": "Pm-3m", "share_of_atoms": 0.333, "formation_energy_eV_per_atom": -0.839, "structure_is_from": "the Materials Project"}], "energy_above_that_mixture_meV_per_atom": 26}, "structure": {"cell": {"a": 3.107, "c": 9.088}, "sites": [["Ti", "1a", 0, 0, 0], ["Ti", "2g", 0, 0, 0.3356], ["Ru", "1d", 0.5, 0.5, 0.5], ["Rh", "2h", 0.5, 0.5, 0.1651]], "relaxed_in": "r²SCAN", "before_relaxation": {"source": "a calculated one from the Alexandria database", "space_group": "P4/mmm", "cell": {"a": 3.12, "c": 9.166}, "sites": [["Ti", "1a", 0, 0, 0], ["Ti", "2g", 0, 0, 0.3356], ["Ru", "1d", 0.5, 0.5, 0.5], ["Rh", "2h", 0.5, 0.5, 0.1658]]}}, "notes_on_the_results": {"notes": ["No lower state came from starting with parallel or opposed spins."]}, "run_times": {"relaxation_and_ground_state": ["The learned potential PET-MAD, first guess at the structure, which DFT may not use (6 atoms): 15 s on 4 vCPUs (AMD EPYC).", "r²SCAN single point, 21 runs: from 6 s (6 atoms, 400 k-points, light settings) to 23 s (12 atoms, 200 k-points, spin-polarised, light settings) on 4 vCPUs (AMD EPYC), summing to 4.5 min.", "r²SCAN relaxation (6 atoms, 432 k-points, 7 steps): 19 s on 4 vCPUs (AMD EPYC).", "r²SCAN relaxation (6 atoms, 968 k-points, 5 steps): 11 s on 16 vCPUs (AMD EPYC).", "r²SCAN single point with band energies (6 atoms, 486 k-points, bands at 234 k-points): 14 s on 4 vCPUs (AMD EPYC).", "Together these used 24 vCPU-minutes."]}}